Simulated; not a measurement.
{"formula": "Mn5Si3O12", "space_group": "Cc", "property": "the elastic constants, and the bulk, shear and Young's moduli", "method": {"name": "small strains, starting from the crystal as relaxed in LDA", "program": "our DFT code", "run_in": "LDA", "as_run": ["Our DFT code strained the relaxed crystal, in LDA."], "by_quantity": ["elastic constant C₁₁, elastic constant C₁₂, elastic constant C₁₃, elastic constant C₃₃, elastic constant C₄₄, elastic constant C₆₆: LDA; in the listed cell's axes, as a mean over any domains of the calculated C2/c structure"], "in_general": "The cell is strained slightly along each independent direction, its atoms are relaxed, and the elastic constants are read from the stresses, in the ground state's own method and magnetic order. The moduli are Hill's means for a dense polycrystal at 0 K. They say how a perfect crystal gives at first, and nothing of when it yields or breaks. Our DFT code, VASP or ABINIT gives the forces and stresses, and our own scripts fit the constants to them. Outside our DFT code they also relax the atoms, and they correct VASP's stress for its cutoff."}, "notes": ["Our DFT code strained the relaxed crystal, in LDA."], "structure": {"cell": {"a": 11.697, "b": 16.296, "c": 10.099, "beta": 125.2}, "sites": [["Mn", "4a", 0, 0.0004, 0], ["Mn", "4a", 0.0005, 0.4995, 0.9997], ["Mn", "4a", 0.0016, 0.1271, 0.7508], ["Mn", "4a", 0.0028, 0.3768, 0.252], ["Mn", "4a", 0.0662, 0.1902, 0.1288], ["Mn", "4a", 0.1943, 0.4401, 0.8682], ["Mn", "4a", 0.2514, 0.2499, 0.0001], ["Mn", "4a", 0.2517, 0.2492, 0.5011], ["Mn", "4a", 0.3065, 0.0602, 0.1323], ["Mn", "4a", 0.4366, 0.3103, 0.8734], ["Si", "4a", 0.0712, 0.3112, 0.6295], ["Si", "4a", 0.1882, 0.066, 0.386], ["Si", "4a", 0.2468, 0.3762, 0.2381], ["Si", "4a", 0.255, 0.1226, 0.762], ["Si", "4a", 0.3123, 0.4329, 0.6134], ["Si", "4a", 0.4328, 0.1883, 0.3719], ["O", "4a", 0.0158, 0.4043, 0.6215], ["O", "4a", 0.0405, 0.2373, 0.9133], ["O", "4a", 0.094, 0.0972, 0.6156], ["O", "4a", 0.1031, 0.2975, 0.4932], ["O", "4a", 0.1056, 0.0078, 0.9111], ["O", "4a", 0.1319, 0.1576, 0.3932], ["O", "4a", 0.1406, 0.453, 0.196], ["O", "4a", 0.1511, 0.4535, 0.4629], ["O", "4a", 0.1561, 0.0704, 0.2056], ["O", "4a", 0.17, 0.3031, 0.2694], ["O", "4a", 0.2106, 0.3084, 0.8173], ["O", "4a", 0.2334, 0.1452, 0.9046], ["O", "4a", 0.27, 0.3539, 0.0967], ["O", "4a", 0.2942, 0.1908, 0.184], ["O", "4a", 0.3327, 0.1951, 0.7311], ["O", "4a", 0.3441, 0.4305, 0.7932], ["O", "4a", 0.3491, 0.0438, 0.5356], ["O", "4a", 0.3602, 0.0453, 0.8035], ["O", "4a", 0.3711, 0.3413, 0.6102], ["O", "4a", 0.392, 0.4927, 0.0845], ["O", "4a", 0.3998, 0.2005, 0.5074], ["O", "4a", 0.4071, 0.4019, 0.385], ["O", "4a", 0.4641, 0.2632, 0.0902], ["O", "4a", 0.4899, 0.0954, 0.3797]], "relaxed_in": "LDA", "starting_structure": "a measured one from the Crystallography Open Database"}, "values": {"bulk_modulus_in_GPa": 155, "shear_modulus_in_GPa": 50, "Young's_modulus_in_GPa": 135}, "notes_on_the_results": {"notes": ["Elastic constants in GPa (atoms relaxed under strains of about 1%, x along a and y in the plane of a and b, averaged over magnetic domains): C₁₁ = 218, C₁₂ = 112, C₁₃ = 114, C₂₂ = 237, C₂₃ = 136, C₃₃ = 222, C₄₄ = 60.5, C₅₅ = 40.1, C₆₆ = 47.4, C₁₅ = 7.2, C₂₅ = 0.9, C₃₅ = −2.3, C₄₆ = −3.6.", "A polycrystal, by Hill's mean: bulk modulus 155 GPa, shear modulus 49.8 GPa, Young's modulus 135 GPa, Poisson's ratio 0.35."]}, "run_times": {"this_calculation": ["Our DFT code, LDA relaxation in a fixed cell for the elastic constants, 13 runs (80 atoms, 4×4×4 k-mesh, spin-polarised): from 9.5 min (6 steps) to 36 min (7 steps) on 16 vCPUs, summing to 3.5 h.", "Our DFT code, LDA single point for the elastic constants (80 atoms, 4×4×4 k-mesh, spin-polarised): 2.6 min on 16 vCPUs (AMD EPYC).", "Together these used 56 vCPU-hours."]}}